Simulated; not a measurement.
{"formula": "CaPdP2O7", "space_group": "Imma", "property": "elastic stiffness", "method": {"name": "r²SCAN, from the stresses under strains of about 1% with the atoms relaxed, at 0 K", "program": "dft", "known_error": "In our tests of r²SCAN on semiconductors and insulators without moments, the bulk modulus was typically 6% from the measured one (167 crystals), and the shear modulus 4%, mostly too high (57)."}, "notes": ["The constants are the independent ones, in Voigt's notation, with x along a and y in the plane of a and b.", "The first three moduli are a polycrystal's, as Hill's means of Reuss's and Voigt's bounds, and they give the sound speeds and the Debye temperature. The hydrostatic bulk modulus is a single crystal's, in the limit of zero pressure. The minimum conductivity is Cahill's estimate of what vibrations alone would carry in the same solid fully disordered, at high temperature, and isn't the crystal's.", "An elastically stable crystal can still have unstable vibrations."], "caution": "The crystal's structure or ground state is in some doubt; see the notes after the results.", "structure": {"cell": {"a": 5.873, "b": 12.963, "c": 7.26}, "sites": [["Ca", "4a", 0, 0, 0], ["Pd", "4c", 0.25, 0.25, 0.25], ["P", "8h", 0, 0.1398, 0.5616], ["O", "4e", 0, 0.25, 0.6632], ["O", "8h", 0, 0.0574, 0.7031], ["O", "16j", 0.2192, 0.1374, 0.4434]], "relaxed_in": "r²SCAN", "starting_structure": "a calculated one from the Materials Cloud three-dimensional crystals database, as copied in the data set Massive Atomic Diversity"}, "values": {"bulk_modulus_GPa": 80.2, "shear_modulus_GPa": 39.3, "young_modulus_GPa": 101, "poisson_ratio": 0.29, "elastically_stable": true, "elastic_constants_GPa": {"C11": 97.8, "C12": 46.1, "C13": 43.4, "C22": 147, "C23": 65.2, "C33": 210, "C44": 55.2, "C55": 31.4, "C66": 23.9}, "density_g_per_cm3": 3.85, "hydrostatic_bulk_modulus_GPa": 75.6, "bulk_modulus_bounds_GPa": [75.6, 84.8], "shear_modulus_bounds_GPa": [36.6, 42.1], "universal_anisotropy_index": 0.88, "bulk_over_shear_modulus": 2.04, "young_moduli_along_x_y_z_GPa": [80.4, 114, 175], "linear_compressibilities_along_x_y_z_per_TPa": [7.65, 3.48, 2.1], "longitudinal_sound_speed_km_per_s": 5.87, "transverse_sound_speed_km_per_s": 3.2, "mean_sound_speed_km_per_s": 3.56, "debye_temperature_K": 456, "minimum_lattice_thermal_conductivity_W_per_m_K": 1.3}, "ground_state": {"method": "r²SCAN", "program": "dft", "energy_above_hull_meV_per_atom": 0, "magnetic_order": "none"}, "notes_on_the_results": {"notes": ["The remaining notes are on the crystal's structure and ground state.", "In our tests on compounds of Rh, Ir, Pd, Pt or Au with oxygen or a halogen, so narrow a gap in r²SCAN was typically 45 to 65% narrower than HSE06's, which may itself be too wide."]}, "run_times": {"this_property": ["r²SCAN relaxation in a fixed cell for the elastic constants, 7 runs (22 atoms, 240 k-points): from 22 s (2 steps) to 47 s (6 steps) on 16 vCPUs, summing to 4.4 min.", "r²SCAN single point for the elastic constants (22 atoms, 240 k-points): 12 s on 16 vCPUs (AMD EPYC).", "Together these used 74 vCPU-minutes."]}}